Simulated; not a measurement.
{"formula": "Sr2CuFeO3S", "space_group": "P4/nmm", "property": "band gap and magnetic moments under pressure", "method": {"name": "r²SCAN, from cells of slightly less and more volume with the shape and atoms relaxed, at 0 K", "program": "dft", "known_error": "In our tests of r²SCAN on nine mostly stiff crystals without moments, the gap's dE/d ln V was on average 1.0 eV from the measured one and its dE/dP 7 meV per GPa, though a soft crystal's error per GPa can be many times that, and those tests say nothing of a magnet's slopes."}, "notes": ["The remaining notes are on the crystal's structure and ground state.", "r²SCAN can choose the wrong magnetic order, or give one to a crystal that really has none."], "caution": "The crystal's structure or ground state is in some doubt; see the notes after the results.", "structure": {"origin_choice": 2, "cell": {"a": 3.883, "c": 15.69}, "sites": [["Sr", "2c", 0.25, 0.25, 0.1842], ["Sr", "2c", 0.25, 0.25, 0.4118], ["Cu", "2a", 0.75, 0.25, 0], ["Fe", "2c", 0.25, 0.25, 0.6897], ["O", "2c", 0.25, 0.25, 0.5687], ["O", "4f", 0.75, 0.25, 0.2884], ["S", "2c", 0.25, 0.25, 0.9102]], "relaxed_in": "r²SCAN", "starting_structure": "a calculated one from the Materials Project"}, "values": {"gap_slope_with_pressure_meV_per_GPa": 43.1, "gap_slope_with_log_volume_eV": -4.33, "least_direct_gap_slope_with_log_volume_eV": -4.33, "log_moment_slope_with_log_volume": 0.16, "hydrostatic_bulk_modulus_GPa": 100}, "ground_state": {"method": "r²SCAN", "program": "dft", "energy_above_hull_meV_per_atom": 0, "band_gap_eV": 0.99, "magnetic_order": "antiferromagnetic"}, "notes_on_the_results": {"notes": ["With 2% less and more volume (steps of 0.02 in ln V), and the shape and atoms relaxed, in the same magnetic order, the pressure changes by +2.09 and −1.92 GPa, which is a bulk modulus of 100 GPa. Each 1% of volume changes a by 0.27% and c by 0.45%.", "The r²SCAN gap changes by +84 meV when squeezed and by −89 meV when stretched, so dE/d ln V is −4.33 eV and dE/dP is 43.1 meV per GPa.", "The gap stays direct, so the least direct gap has nearly the same slope.", "The integral of the spin density's size, which is 0.55 μB per atom, changes by −0.33% when squeezed and by +0.32% when stretched, so d ln m/d ln V is 0.16.", "The remaining notes are on the crystal's structure and ground state.", "Without a U, the gap in r²SCAN of a compound with moments on an open d shell can be several times too narrow."]}, "run_times": {"this_property": ["r²SCAN relaxation in a fixed cell, 6 runs (32 atoms, 100 k-points, spin-polarised): from 43 s (3 steps) to 86 s (5 steps) on 16 vCPUs, summing to 6.6 min.", "r²SCAN single point with band energies, 3 runs (32 atoms, 100 k-points, spin-polarised): from 41 s (bands at 32 k-points) to 52 s (bands at 48 k-points) on 16 vCPUs (AMD EPYC), summing to 2.4 min.", "Together these used 2.4 vCPU-hours."]}}